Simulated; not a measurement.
{"formula": "HgCd2Se2S", "space_group": "Cmc2_1", "property": "point defect", "of": {"defect": "In on Cd's site"}, "method": {"name": "r²SCAN+rVV10 supercell at one k-point, searched from several starting structures in PBEsol, corrected for its size, and set against HSE06's band edges", "program": "VASP 6.6.1, with our DFT code for the band edges and the permittivity, and pydefect 0.10.1 for the correction", "known_error": "Twenty donors' levels were 0.15 eV from measured ones on average, but the seven deeper than 0.1 eV were 0.4 off and the worst 1.4; formation energies were 0.5 eV off for Schottky and Frenkel pairs, nearly all in halides, and a like calculation of neutral oxygen vacancies was 0.8 eV off."}, "notes": ["Charges from +1 to −1 were calculated, in a supercell of 48 atoms whose images lie 10.2 Å apart. There, at one mean-value k-point, away from Γ, VASP relaxed eleven defect structures with PBEsol, and then, with r²SCAN+rVV10, the best at each charge that the defect held. A relaxation stops, often at its first step in the second functional, once it is predicted to gain under 4 meV more in the first or 8 meV in the second, and that gain is counted. One that runs out of steps may have up to 50 meV left. The size correction (after Kumagai and Oba) uses a static permittivity of 11.9 to 12.7 by axis.", "Only the nearest neighbours are listed, so longer bonds may be left out.", "The remaining notes are on the crystal's structure and ground state.", "Without spin–orbit coupling, a narrow gap in r²SCAN+rVV10 of a compound of Sb, Te, Hg or Tl can be too wide as well as too narrow."], "caution": "Some of these results are doubtful; see the notes after them.", "structure": {"cell": {"a": 12.792, "b": 7.381, "c": 6.971}, "sites": [["Hg", "4a", 0, 0.1589, 0], ["Cd", "8b", 0.162, 0.328, 0.4823], ["Se", "8b", 0.166, 0.3331, 0.8616], ["S", "4a", 0, 0.1644, 0.3664]], "relaxed_in": "r²SCAN+rVV10", "starting_structure": "a calculated one from the Alexandria database"}, "values": {"host_band_gap_eV": 1.2, "stable_charges": [1, 0], "transition_levels": [{"charges": "+1/0", "above_valence_band_eV": 1.19, "below_conduction_band_eV": 0.01, "kind": "shallow donor"}], "formation_energy_with_fermi_level_at_valence_band_top_eV": {"+1": -0.94, "0": 0.25}, "formation_energy_with_fermi_level_in_mid_gap_eV": -0.34, "growth_for_these_energies": {"favours_the_defect": "most", "chemical_potentials_from_elements_at_0_K_eV": {"In": -1.14, "Cd": -0.95}, "in_equilibrium_with": ["the phases into which the crystal would decompose, in its place", "elemental Hg", "solid CdS from the Materials Project", "solid CdSe from the Materials Project", "solid HgSe from the Materials Project", "solid CdIn₂S₄ from the Materials Project"]}}, "ground_state": {"method": "r²SCAN+rVV10", "program": "our DFT code", "energy_above_hull_meV_per_atom": 29, "magnetic_order": "none"}, "notes_on_the_results": {"notes": ["Aligned by the mean electrostatic potential, HSE06's valence-band top lies 0.29 eV below r²SCAN+rVV10's, and its conduction-band bottom 0.26 eV above r²SCAN+rVV10's, whose gap is 0.64 eV with the supercell's settings. These values leave out spin–orbit coupling, which narrows the ground state's gap by 0.07 eV. Unless it is said below, a deep level stays put while those edges move, so its depth changes by that edge's shift.", "The level (+1/0) is shallow: no deeper state of its electron was found by a search that began in PBEsol, and a hydrogen-like model with a calculated band mass of 0.094 free-electron masses binds it by under 0.01 eV.", "At a charge of +1, it has 1 S at 2.48 Å and 3 Se at 2.59 Å, where Cd had 1 S at 2.53 Å and 3 Se at 2.64 Å.", "These energies put the crystal 29 meV per atom above its competing phases of other formulas, which is within the functional's error, so it is taken as level with them, which narrows the chemical potentials' range or fixes them.", "At a charge of −1 the extra electrons spread widely from each of the search's usual starting structures that settled in PBEsol, whose conduction band lies too low. So four distorted starting structures were relaxed again at a k-point where that band lies 0.87 eV higher. The lowest structure that kept those electrons localised was relaxed in r²SCAN+rVV10 at the usual k-point, and kept them there too.", "With the Fermi level at the valence-band top, the formation energy is 3.06 eV at a charge of −1. By these runs that charge is never stable, and in a larger cell the defect may not keep it.", "With the Fermi level less than 0.94 eV above the valence-band top its energy is below zero, so it would form until it had pushed the Fermi level back."]}, "run_times": {"this_property": ["Our DFT code, r²SCAN single point, 2 runs (12 atoms): 11 s (36 k-points) and 65 s (120 k-points) on 4 vCPUs.", "Our DFT code, r²SCAN single point with band energies (12 atoms, 72 k-points, bands at 84 k-points): 24 s on 16 vCPUs (AMD EPYC).", "Our DFT code, r²SCAN single point with band energies, 2 runs (12 atoms, bands at 4 k-points): 29 s (64 k-points) and 42 s (72 k-points) on 4 vCPUs.", "Our DFT code, HSE06 single point (12 atoms, 60 k-points): 2.4 min on 16 vCPUs (AMD EPYC).", "Our DFT code, r²SCAN DFPT Γ-point phonons, permittivity and Born charges with their ground state (12 atoms, 120 k-points, further k-points of its own for the field's response): 3.2 min on 16 vCPUs (AMD EPYC).", "pydefect, finite-size charge corrections, 11 runs: 2 s each on 4 vCPUs, summing to 22 s.", "Its runs, timed or not, include those on the perfect crystal, and any on an element, but not those behind its hull of competing phases."]}}